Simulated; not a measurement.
{"film": "amorphous InGaZnO₄ of low density (5.24 g/cm³)", "defect": "two H in an oxygen vacancy", "method": "Plane-wave PAW DFT in VASP 6.6.1, with the potentials In_d, Ga_d_GW, Zn, O and H, at 450 eV, in a periodic amorphous cell of about 72 metal atoms, made self-consistent at the one k-point (¼, ¼, ¼). Each run begins with a rough one in PBEsol, which in a charged cell gives a BRMIX warning, as it starts from neutral atoms. Every run is a single point at a structure that r²SCAN relaxed in our DFT code, in a cell that a learned potential had quenched. A defect's structure is a minimum from a search about one site. It needn't be the lowest there, nor its charge the stable one. The cell has one defect for about 100 O, and a uniform background cancels any charge. Its O are matched to the perfect film's by the least movement, which also names any vacant site, and a distance from the defect is from the nearest of that site and its H. r²SCAN and LAK are meta-GGAs, and HSE06 is a screened hybrid. A shift is a core electron's binding energy, as XPS sees it, less its element's mean in the perfect cell. An initial-state shift has no hole, and is that of the depth of r²SCAN's 1s level, for the metals too. A shift with the hole comes from the cost in total energy of taking an electron from one atom's O 1s, In 3d, Ga 2p or Zn 2p shell and out of the cell, while the valence electrons relax, without spin, and the atoms and the other core electrons are held. That cost less the 1s level's depth is set against its mean over eight O, or two atoms of that metal, drawn at random from the perfect cell, and the difference is added to the initial-state shift. A defect's cell is aligned with the perfect one on the levels of the half of the atoms that lie furthest from the defect. The atoms described are any hydroxyl's O, the nearest metal to any H on metal and, where electrons are trapped, the nearby metal or pair of metals whose spheres gain most s electrons in r²SCAN. Beside an H, those must also match the metals that hold the electrons in our DFT code. If that leaves no O or no metal, the most changed one is added, which is that within 4 Å whose 1s level the defect moves most, up or down. In, Ga and Zn count as bonded to O within 2.65, 2.35 and 2.5 Å, and to H within 2.45, 2.2 and 2.25, and H to O within 1.3.", "film's_making": "The film is modelled by 8 cubic, periodic and stoichiometric cells of 168 atoms, with no surface and no hydrogen of their own. A learned potential cooled each from a melt, at 10 K/ps from 1,900 to 700 K, in a swollen box that it then released, which left it less dense, with wider voids. r²SCAN relaxed the cells to zero pressure, though a cube keeps a shear stress of about 1 GPa, and aged them: it put a vacancy (neutral, and +2) or a proton at each O, or a hydride beside each metal atom, relaxed, undid that and relaxed again, and kept any form that was over 0.04 eV lower with no O–O or metal–metal bond. A wider search can still find lower ones. A sputtered or ALD film isn't made so, and its structure may differ.", "known_errors": "An initial-state shift can have the wrong sign beside a defect: in our first 450 or so defects, r²SCAN's hole added 0.4 to 1.0 eV at a hydroxyl, and took 0.3 to 1.0 eV from a metal with trapped electrons, 0.2 ± 0.1 from a hydride's metal and 0.1 ± 0.2 from an O beside a vacancy. Beside a charged defect that was alone, with no free carriers, the shifts would be roughly 0.2 eV higher for each positive charge and lower for each negative one, which can be 100% of them, and that isn't added. The few drawn atoms leave the zero of the shifts with a hole unsure by about 0.04 eV, or 8% of a shift of 0.5 eV. In five defects' cells, a cutoff of 600 eV or four k-points moved r²SCAN's shifts by at most 0.01 eV, or 2% of their mean size. Between gases, such shifts were within about 5% of those of PySCF with all electrons, though each metal had only two or three gases. No larger cell was tried, and no second code has repeated a film.", "lab_check": "Against hydroxyls' measured O 1s shifts in eight crystalline hydroxides and oxyhydroxides, r²SCAN's were 14% (0.16 eV) off on average, mostly too small, which passes our bar of 25%. LAK's and HSE06's were 12% off. In amorphous InGaZnO₄, ZnGa₂O₄ and ZnAl₂O₄, seven separations of O 1s from a metal's line, less the same in that metal's own oxide, were 92% (0.23 eV) off in r²SCAN, which misses that bar, though the sources themselves scatter by 0.1 to 0.3 eV. The shifts of metal–metal bonds in GaSe and InSe had the right sign and were 33% too small, but are too few for a test. No shift at a vacancy or a hydride was checked.", "series": "XPS shifts: pairs of H in oxygen vacancies in amorphous InGaZnO₄ of low density (5.24 g/cm³)", "cell": {"name": "cell 4, site 124", "atoms_with_no_defect": "In24 Ga24 Zn24 O96", "side_Å": 13.5, "film's_density_g/cm³": 5.24}, "charge": "0", "hydrogen_is": "two H on metals", "metals_about_the_vacant_site_in_the_perfect_film": "In2Zn2", "atoms_within_4_Å_of_the_defect_or_described_below,_by_their_numbers_in_this_cell,_xyz_in_Å": "the vacant site: -1.56 -0.14 -1.17; H 167: 0.00 0.00 0.00; H 168: -2.17 -0.06 -1.67; Zn 52: -1.66 -0.90 -3.08; In 1: 0.23 -1.57 1.07; In 0: -3.63 -0.03 -0.40; In 6: 1.89 1.07 0.08; Zn 51: -0.91 2.22 -0.30; O 78: 2.22 -1.08 0.57; O 134: 0.44 2.25 1.24; O 77: -2.66 1.72 0.52; O 97: 0.74 2.24 -1.45; O 132: -1.90 -1.45 1.58; O 131: -3.66 -2.23 -0.53; O 162: -3.40 -1.27 -3.97; O 157: -5.10 0.35 -1.89; Ga 24: -4.57 0.08 -3.62; O 136: -0.30 -0.02 -4.14; O 126: 0.02 -0.34 3.13; O 88: -1.41 -2.82 -3.07; O 166: -0.65 -3.12 -0.11; O 90: 2.67 0.35 -1.73; Ga 41: 2.67 -1.43 -1.35; Ga 47: 0.10 1.57 2.96; Ga 40: -2.36 -2.94 0.55; In 2: 1.22 1.14 -3.18; O 83: 1.46 -2.16 -2.49; O 130: -4.00 1.72 -4.24; O 161: -1.91 3.62 -1.24; Zn 55: -3.12 -3.32 -3.59; Ga 35: -1.79 -1.03 3.38; O 106: -4.82 0.20 1.30; In 21: 0.10 -3.68 -2.02", "about_this_form": ["The film doesn't go back once this defect is undone, so its changes include a lasting rearrangement."], "atoms": [{"line": "O 1s of atom 126", "is": "the most changed O within 4 Å", "neighbours_(and_how_many_O_each_metal_has)": "Ga at 1.93 Å (4 O), Ga at 1.96 Å (4 O), Zn at 2.14 Å (4 O), In at 2.41 Å (5 O)", "from_the_defect_Å": 3.15, "in_the_perfect_film": "Ga at 1.87 Å (4 O), Ga at 1.87 Å (4 O), Zn at 2.02 Å (4 O)", "moved_from_there_Å": 0.27, "initial-state_shift_in_r²SCAN_eV": 1.0, "of_which_the_change_from_the_perfect_film_eV": 0.69, "shift_with_the_hole_eV": {"r²SCAN": 0.82, "LAK": 0.85, "HSE06": 0.85}}, {"line": "In 3d of atom 1", "is": "the nearest metal to an H on metal", "neighbours": "O at 2.11, 2.13, 2.19, 2.41 and 2.41 Å; H at 1.92 Å; nearest metal Ga at 2.97 Å", "from_the_defect_Å": 1.92, "in_the_perfect_film": "O at 2.10, 2.11, 2.14, 2.18 and 2.23 Å; nearest metal Ga at 2.89 Å", "moved_from_there_Å": 0.98, "initial-state_shift_in_r²SCAN_eV": 0.7, "of_which_the_change_from_the_perfect_film_eV": 0.17, "shift_with_the_hole_eV": {"r²SCAN": 0.52, "LAK": 0.57, "HSE06": 0.57}}, {"line": "Zn 2p of atom 52", "is": "the nearest metal to an H on metal", "neighbours": "O at 1.93, 1.94 and 1.99 Å; H at 1.72 Å; nearest metal Zn at 2.88 Å", "from_the_defect_Å": 1.72, "in_the_perfect_film": "O at 1.96, 1.96, 2.01 and 2.02 Å; nearest metal Zn at 2.89 Å", "moved_from_there_Å": 0.22, "initial-state_shift_in_r²SCAN_eV": 0.2, "of_which_the_change_from_the_perfect_film_eV": 0.55, "shift_with_the_hole_eV": {"r²SCAN": -0.12, "LAK": -0.14, "HSE06": -0.12}}], "other_atoms_within_4_Å": {"columns": "the atom (and its neighbours), its distance from the defect in Å, its initial-state shift in r²SCAN, and the change in that from the perfect film, in eV", "rows": ["In 0 (4 O and 1 H, was 6 O) 1.93 0.37 0.26", "In 6 (5 O and 1 H, was 5 O) 2.17 0.27 -0.08", "Zn 51 (4 O, was 5 O) 2.42 0.33 0.29", "O 78 (In2GaZn) 2.53 0.48 -0.02", "O 134 (In2GaZn) 2.60 0.43 -0.08", "O 77 (In3Zn) 2.75 0.09 0.09", "O 97 (In2Zn2) 2.77 0.32 -0.01", "O 132 (InGa2, was In2Ga2) 2.86 0.32 -0.24", "O 131 (In2Ga) 2.87 0.32 0.05", "O 162 (GaZn3) 2.88 0.00 -0.01", "O 157 (InGaZn) 2.97 0.05 -0.05", "Ga 24 (4 O) 3.09 -0.02 0.01", "O 136 (InZn3) 3.10 0.08 0.12", "O 88 (InZn2) 3.18 -0.64 0.11", "O 166 (In2Ga) 3.19 0.02 -0.01", "O 90 (In2Ga) 3.20 -0.18 -0.19", "Ga 41 (4 O) 3.32 0.34 0.07", "Ga 47 (4 O) 3.35 0.26 0.25", "Ga 40 (4 O) 3.38 0.22 -0.14", "In 2 (5 O) 3.59 -0.18 -0.03", "O 83 (InGaZn) 3.61 -0.02 -0.06", "O 130 (InGaZn) 3.62 -0.01 -0.04", "O 161 (In2Zn, was In2Zn2) 3.72 -0.04 -0.53", "Zn 55 (4 O) 3.90 0.18 0.03", "Ga 35 (4 O) 3.97 0.38 0.28", "O 106 (In2Ga) 3.99 -0.22 0.12", "In 21 (5 O) 4.00 -0.59 -0.07"]}, "initial-state_shifts_in_r²SCAN_of_the_cell's_95_O": {"mean_change_from_the_perfect_film_of_the_17_within_4_Å_eV": 0.0, "greatest_eV": {"here": 1.0, "at_the_same_sites_in_the_perfect_film": 0.77}, "number_over_+0.8_eV": {"here": 2, "at_the_same_sites_in_the_perfect_film": 0}}, "mean_seconds_for_one_hole_on_16_vCPUs,_with_the_last_two_starting_from_r²SCAN's_orbitals": {"the start in PBEsol": 328, "r²SCAN": 527, "LAK": 561, "HSE06": 3190}, "run_times": ["r²SCAN ground state, with core levels and field gradients, in VASP, 2 runs (168 to 169 atoms): 495 to 655 s each on 16 vCPUs (AMD EPYC).", "single points with a core hole in r²SCAN, then LAK, then HSE06, in VASP, 3 runs (169 atoms): 2,735 to 6,163 s each on 16 vCPUs (AMD EPYC, Intel Xeon).", "LAK ground state, with core levels and field gradients, in VASP (169 atoms): 894 s on 16 vCPUs (AMD EPYC).", "HSE06 ground state, with core levels and field gradients, in VASP (169 atoms): 3,429 s on 16 vCPUs (Intel Xeon)."]}